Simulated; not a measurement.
{"molecule": "Ru(PhEt)(dmbd)", "what": "How (2,3-dimethylbutadiene)(ethylbenzene)ruthenium ionises, takes up an electron and breaks into ions, in the gas", "formula": "C14H20Ru", "ligands": {"PhEt": "ethylbenzene", "dmbd": "2,3-dimethylbutadiene"}, "about": "Each species is calculated as one molecule in vacuum, in its lowest form found. Molecules are chosen to fill series, and some have never been made.", "series": ["The ions of Ru(PhEt)L (L neutral), in the gas", "Ions by the loss of PhEt from Ru(PhEt)L (L neutral), in the gas", "Ions by the loss of L from Ru(PhEt)L (L neutral), in the gas"], "method": {"program": "PySCF 2.15.1, with density fitting. Our own code converges most of its orbitals, by direct minimisation, moves the atoms, and does some of its sums in a faster order.", "structures": "Relaxed in ωB97X-D3(BJ) and def2-TZVP (def2-SVP on C and H past 12 atoms), with core potentials beyond Kr, and with diffuse s and p functions for an anion. Differences of its forces gave the harmonic vibrations. Hirshfeld's charges and spins rest on spherical, spin-restricted Hartree–Fock atoms in their ground configurations, with fractional fillings.", "search": "A neutral's shapes, conformers and spins were searched with the learned potential OrbMol-v2, and then with DFT. Each ion was relaxed in its likely spins, first in def2-SVP, from the neutral's structure, from forms that the potential proposed and, with up to 8 atoms, from stretched and bent ones. It's the lowest form that any start reached, even if its bonds changed. Other isomers weren't searched for, and may lie lower.", "energies": "Differences of single points on those structures, with all electrons and scalar relativity (X2C), in x2c-TZVPPall with diffuse s, p and d functions (on H, x2c-TZVPall with a diffuse s). Each electronic state is the lowest found in ωB97X-D3(BJ), and the other methods start from it. Open shells are unrestricted, and so is a singlet where that was found to lower it. The main method is ωB97M-V, whose VV10 term is added after convergence, and B2GP-PLYP is a double hybrid. Each species has the spin that is lowest in ωB97M-V, unless all three other functionals put another lower. PBE0, and r²SCAN more so, tend to spread a hole or an extra electron too widely, which makes such ions too stable. An anion counts only if it holds its electron, in ωB97M-V and at its own structure, since the energy of one that doesn't depends on the basis.", "shared_terms": "Every method's value includes the same spin–orbit shift, from two-component X2C with Boettger's screening, in a split-valence basis, with 30% exact and 70% non-collinear Slater exchange, whose spin part is scaled where a transition metal's spin would otherwise change. In tests that scaling itself lowered a state by up to 0.14 eV (2% of an ionisation energy), and which states had it isn't recorded. The shift can also miss much of a degenerate level's lowering, which matters most in small radicals of heavy metals. Adiabatic values and thresholds are for 0 K, with the same unscaled zero-point energies. Vertical ones have none. An affinity is positive where the anion lies below the neutral.", "neutrals_whose_search_was_refined_in_PBE0-D3(BJ)_in_dft": ["Ru(PhEt)(dmbd)", "Ru(dmbd)", "PhEt", "Ru(PhEt)", "dmbd"]}, "checks_against_measurements": ["On 24 measured vertical ionisation energies of transition metals' compounds (d⁰ and d¹⁰ halides and oxides, metallocenes and two carbonyls), ωB97M-V is off by a mean of 0.22 eV (2.3%), which passes the limit of 5% that was set beforehand, as do its trends. It had no case like this one, so this counts as unchecked.", "On 23 measured adiabatic ionisation energies of transition metals' compounds (small oxides, carbonyls, Cp compounds and three monofluorides), ωB97M-V is off by a mean of 0.22 eV (2.9%), which passes the limit of 5% that was set beforehand, as do its trends. It had no case like this one, so this counts as unchecked.", "On 36 measured adiabatic electron affinities of transition metals' compounds (mostly oxides and carbonyls, with only two halides), ωB97M-V is off by a mean of 0.20 eV (9.8%), which passes the limit of 12% that was set beforehand, as do its trends. It had no case like this one, so this counts as unchecked.", "On 14 measured vertical detachment energies (two thirds of them of metal halides' closed-shell anions), ωB97M-V is off by a mean of 0.13 eV (2.7%), but that is too few to judge. It gave no value for 1 more. Its mean signed error is -2.0%, and its largest is 0.22 eV. Its differences between related molecules are 17% off, and 5 of the 5 that are clearly not zero have the right sign. The other methods' mean errors are PBE0-D3(BJ) 11.1% on 14, r²SCAN-D4 15.0% on 14, B2GP-PLYP-D3(BJ) 5.4% on 14, CCSD(T) 1.2% on 14.", "On 16 measured thresholds of dissociative ionisation (of halomethanes, three hydrides and three carbonyls), ωB97M-V is off by a mean of 0.25 eV (2.1%), which passes the limit of 3% that was set beforehand, as do its trends. It had no case like this one, so this counts as unchecked.", "Vertical affinities and the other thresholds have no check of their own."], "check_of_the_search": "120 of these molecules, of up to 25 atoms, were drawn at random and calculated again from other starts, with twice the search. Of 63 main-group ones, 59 kept their ionisation energies and adiabatic affinity within 0.05 eV (about 0.5% of an ionisation energy), and in 1 a value changed by over 0.2 eV or only one search found the ion. Of 57 with a transition metal, 54 kept their ionisation energies and adiabatic affinity within 0.05 eV (about 0.5% of an ionisation energy), and in none a value changed by over 0.2 eV or only one search found the ion.", "check_in_a_second_code": "Psi4 1.11 repeated ωB97M-V's single points for 56 small molecules drawn at random, from its own first guess and with no search for the electronic state. Of 99 adiabatic ionisation energies and affinities, 88 agree within 0.02 eV (about 0.2% of an ionisation energy, or 1% of an affinity), and 9 differ by over 0.1 eV. In 8 of those Psi4's total energies are the higher, as they would be if it stopped in a higher state. The median difference is 0.3 meV. ", "doubts": ["Some of these results are doubtful; see the notes after them."], "ionisation": {"vertical_ionisation_energy": {"eV": {"ωB97M-V": 6.6, "PBE0-D3(BJ)": 6.58, "r²SCAN-D4": 6.6, "B2GP-PLYP-D3(BJ)": 6.94}, "agreement": "They agree on its sign, and span 0.36 eV (5% of ωB97M-V's).", "of_which_eV": {"spin–orbit": -0.01}}, "adiabatic_ionisation_energy": {"eV": {"ωB97M-V": 6.0, "PBE0-D3(BJ)": 6.03, "r²SCAN-D4": 6.05, "B2GP-PLYP-D3(BJ)": 6.37}, "agreement": "They agree on its sign, and span 0.37 eV (6% of ωB97M-V's).", "of_which_eV": {"zero-point": 0.02, "spin–orbit": 0.0}}, "the_ion's_relaxation_from_the_neutral's_structure_in_ωB97M-V_eV": -0.62, "the_orbital_that_is_emptied_in_ωB97M-V": {"percent_on": {"Ru 4d": 50, "C 2p": 42, "H 1s": 5}, "rms_radius_Å": 1.8, "without_that_electron_it_is_a": "doublet"}}, "attachment": {"adiabatic_electron_affinity": {"eV": {"ωB97M-V": -0.65, "PBE0-D3(BJ)": -0.56, "r²SCAN-D4": -0.44, "B2GP-PLYP-D3(BJ)": -0.76}, "agreement": "They agree on its sign, and span 0.32 eV (49% of ωB97M-V's).", "of_which_eV": {"zero-point": 0.16, "spin–orbit": 0.0}}, "anion's_vertical_detachment_energy": {"eV": {"ωB97M-V": 0.21, "PBE0-D3(BJ)": 0.27, "r²SCAN-D4": 0.31, "B2GP-PLYP-D3(BJ)": 0.06}, "agreement": "They agree on its sign, and span 0.25 eV (119% of ωB97M-V's).", "of_which_eV": {"spin–orbit": 0.0}}, "the_extra_electron's_orbital_in_the_relaxed_anion_in_ωB97M-V": {"percent_on": {"C 2p": 76, "Ru 4d": 13, "beyond the free atoms' filled and partly filled shells": 6}, "rms_radius_Å": 2.3, "without_that_electron_it_is_a": "singlet"}, "notes": ["At the neutral's structure, Ru(PhEt)(dmbd)⁻ isn't bound in these calculations, so no vertical affinity is given.", "In ωB97M-V the anion lies above the neutral and a free electron, so it's at best metastable."]}, "breaking": {"a_threshold_is": "The least energy that an electron has to bring, for two parts at rest in their lowest forms. An ion can appear later than that, since no barrier or rate of breaking is calculated, and attachment happens only at the molecule's resonances, which aren't calculated either. A negative threshold means that the step gives out energy. To break a bond into neutrals or an ion pair, an electron usually has to excite the molecule first, which can take several eV more than the energy given. Only the breaks that are listed were calculated, and another, such as one within a ligand or the loss of H2 or HX, may need less.", "breaks": [{"parts": [{"species": "Ru(dmbd)", "name": "(2,3-dimethylbutadiene)ruthenium", "spins": {"Ru(dmbd)": "singlet", "Ru(dmbd)⁺": "doublet", "Ru(dmbd)⁻": "doublet"}, "in_ωB97M-V_eV": {"adiabatic ionisation energy": 6.03, "adiabatic electron affinity": 0.25}}, {"species": "PhEt", "name": "ethylbenzene", "spins": {"PhEt": "singlet", "PhEt⁺": "doublet"}, "in_ωB97M-V_eV": {"adiabatic ionisation energy": 8.57}, "notes": ["No form of PhEt⁻ was found that holds its electron and lies less than 1 eV above PhEt, in ωB97X-D3(BJ) and without zero-point energy."]}], "thresholds": [{"bond dissociation energy at 0 K": "Ru(PhEt)(dmbd) → Ru(dmbd) + PhEt", "eV": {"ωB97M-V": 3.13, "PBE0-D3(BJ)": 3.11, "r²SCAN-D4": 3.18, "B2GP-PLYP-D3(BJ)": 3.6}, "agreement": "They agree on its sign, and span 0.49 eV (16% of ωB97M-V's).", "of_which_eV": {"zero-point": -0.09, "spin–orbit": -0.01}}, {"dissociative ionisation": "e⁻ + Ru(PhEt)(dmbd) → Ru(dmbd)⁺ + PhEt + 2 e⁻", "eV": {"ωB97M-V": 9.15, "PBE0-D3(BJ)": 9.09, "r²SCAN-D4": 9.18, "B2GP-PLYP-D3(BJ)": 9.75}, "agreement": "They agree on its sign, and span 0.66 eV (7% of ωB97M-V's).", "of_which_eV": {"zero-point": -0.07, "spin–orbit": -0.01}, "dissociation_energy_of_Ru(PhEt)(dmbd)⁺_into_these_in_ωB97M-V_eV": 3.15}, {"dissociative ionisation": "e⁻ + Ru(PhEt)(dmbd) → Ru(dmbd) + PhEt⁺ + 2 e⁻", "eV": {"ωB97M-V": 11.7, "PBE0-D3(BJ)": 11.61, "r²SCAN-D4": 11.62, "B2GP-PLYP-D3(BJ)": 12.27}, "agreement": "They agree on its sign, and span 0.66 eV (6% of ωB97M-V's).", "of_which_eV": {"zero-point": -0.15, "spin–orbit": -0.01}, "dissociation_energy_of_Ru(PhEt)(dmbd)⁺_into_these_in_ωB97M-V_eV": 5.69}, {"dissociative attachment": "e⁻ + Ru(PhEt)(dmbd) → Ru(dmbd)⁻ + PhEt", "eV": {"ωB97M-V": 2.88, "PBE0-D3(BJ)": 2.73, "r²SCAN-D4": 2.72, "B2GP-PLYP-D3(BJ)": 3.25}, "agreement": "They agree on its sign, and span 0.53 eV (18% of ωB97M-V's).", "of_which_eV": {"zero-point": -0.12, "spin–orbit": -0.01}, "dissociation_energy_of_Ru(PhEt)(dmbd)⁻_into_these_in_ωB97M-V_eV": 2.23}, {"ion pair": "e⁻ + Ru(PhEt)(dmbd) → Ru(dmbd)⁻ + PhEt⁺ + e⁻", "eV": {"ωB97M-V": 11.45, "PBE0-D3(BJ)": 11.23, "r²SCAN-D4": 11.16, "B2GP-PLYP-D3(BJ)": 11.92}, "agreement": "They agree on its sign, and span 0.76 eV (7% of ωB97M-V's).", "of_which_eV": {"zero-point": -0.18, "spin–orbit": -0.01}}]}, {"parts": [{"species": "Ru(PhEt)", "name": "(ethylbenzene)ruthenium", "spins": {"Ru(PhEt)": "triplet", "Ru(PhEt)⁺": "doublet", "Ru(PhEt)⁻": "quartet"}, "in_ωB97M-V_eV": {"adiabatic ionisation energy": 5.96, "adiabatic electron affinity": 0.27}}, {"species": "dmbd", "name": "2,3-dimethyl-1,3-butadiene", "spins": {"dmbd": "singlet", "dmbd⁺": "doublet"}, "in_ωB97M-V_eV": {"adiabatic ionisation energy": 8.38}, "notes": ["No form of dmbd⁻ was found that holds its electron and lies less than 1 eV above dmbd, in ωB97X-D3(BJ) and without zero-point energy."]}], "thresholds": [{"bond dissociation energy at 0 K": "Ru(PhEt)(dmbd) → Ru(PhEt) + dmbd", "eV": {"ωB97M-V": 3.54, "PBE0-D3(BJ)": 3.66, "r²SCAN-D4": 3.79, "B2GP-PLYP-D3(BJ)": 4.15}, "agreement": "They agree on its sign, and span 0.61 eV (17% of ωB97M-V's).", "of_which_eV": {"zero-point": -0.07, "spin–orbit": 0.0}}, {"dissociative ionisation": "e⁻ + Ru(PhEt)(dmbd) → Ru(PhEt)⁺ + dmbd + 2 e⁻", "eV": {"ωB97M-V": 9.5, "PBE0-D3(BJ)": 9.72, "r²SCAN-D4": 9.9, "B2GP-PLYP-D3(BJ)": 10.31}, "agreement": "They agree on its sign, and span 0.81 eV (9% of ωB97M-V's).", "of_which_eV": {"zero-point": -0.02, "spin–orbit": -0.02}, "dissociation_energy_of_Ru(PhEt)(dmbd)⁺_into_these_in_ωB97M-V_eV": 3.5}, {"dissociative ionisation": "e⁻ + Ru(PhEt)(dmbd) → Ru(PhEt) + dmbd⁺ + 2 e⁻", "eV": {"ωB97M-V": 11.92, "PBE0-D3(BJ)": 11.9, "r²SCAN-D4": 11.95, "B2GP-PLYP-D3(BJ)": 12.59}, "agreement": "They agree on its sign, and span 0.69 eV (6% of ωB97M-V's).", "of_which_eV": {"zero-point": -0.12, "spin–orbit": 0.0}, "dissociation_energy_of_Ru(PhEt)(dmbd)⁺_into_these_in_ωB97M-V_eV": 5.91}, {"dissociative attachment": "e⁻ + Ru(PhEt)(dmbd) → Ru(PhEt)⁻ + dmbd", "eV": {"ωB97M-V": 3.27, "PBE0-D3(BJ)": 3.2, "r²SCAN-D4": 3.13, "B2GP-PLYP-D3(BJ)": 3.65}, "agreement": "They agree on its sign, and span 0.52 eV (16% of ωB97M-V's).", "of_which_eV": {"zero-point": -0.12, "spin–orbit": 0.0}, "dissociation_energy_of_Ru(PhEt)(dmbd)⁻_into_these_in_ωB97M-V_eV": 2.62}, {"ion pair": "e⁻ + Ru(PhEt)(dmbd) → Ru(PhEt)⁻ + dmbd⁺ + e⁻", "eV": {"ωB97M-V": 11.65, "PBE0-D3(BJ)": 11.45, "r²SCAN-D4": 11.29, "B2GP-PLYP-D3(BJ)": 12.09}, "agreement": "They agree on its sign, and span 0.80 eV (7% of ωB97M-V's).", "of_which_eV": {"zero-point": -0.18, "spin–orbit": 0.0}}]}], "notes": ["In ωB97M-V the lowest dissociative ionisation here is e⁻ + Ru(PhEt)(dmbd) → Ru(dmbd)⁺ + PhEt + 2 e⁻, at 9.15 eV. It's the lowest in the other methods too.", "In ωB97M-V the lowest dissociative attachment here is e⁻ + Ru(PhEt)(dmbd) → Ru(dmbd)⁻ + PhEt, at 2.88 eV. It's the lowest in the other methods too."]}, "structures": [{"species": "Ru(PhEt)(dmbd)", "spin": "singlet", "in_ωB97X-D3(BJ)": {"parts": [{"part": "Ru", "count": 1, "Hirshfeld_charge_e": 0.32}, {"part": "PhEt", "count": 1, "distances_Å": {"Ru–C": [2.182, 2.195, 2.195, 2.205, 2.212, 2.212]}, "Hirshfeld_charge_e": -0.02}, {"part": "dmbd", "count": 1, "distances_Å": {"Ru–C": [2.118, 2.118, 2.128, 2.128]}, "Hirshfeld_charge_e": -0.3}], "angles_degrees": {"PhEt–Ru–dmbd": [173]}, "zero_point_energy_eV": 8.315, "atoms_Å": "Ru 0.000 0.000 0.000; C 3.121 1.032 -3.311; C 2.465 1.224 -1.941; C 1.329 0.257 -1.711; C 0.003 0.576 -2.135; C -1.063 -0.325 -1.893; C -0.834 -1.590 -1.281; C 0.500 -1.930 -0.919; C 1.575 -1.037 -1.157; H 3.946 1.746 -3.461; H 3.528 0.013 -3.413; H 2.390 1.180 -4.122; H 3.212 1.092 -1.142; H 2.081 2.253 -1.846; H -0.206 1.560 -2.560; H -2.085 -0.020 -2.127; H -1.660 -2.270 -1.076; H 0.692 -2.869 -0.396; H 2.582 -1.300 -0.826; C -1.418 1.236 0.994; C -0.083 1.739 1.206; C 0.331 3.120 0.763; C 0.832 0.792 1.779; C 2.296 1.087 1.994; C 0.266 -0.507 2.049; H -2.075 1.874 0.390; H -1.945 0.714 1.799; H -0.325 3.469 -0.049; H 1.370 3.159 0.406; H 0.236 3.836 1.597; H 2.455 1.542 2.986; H 2.706 1.774 1.241; H 2.878 0.153 1.961; H -0.682 -0.593 2.591; H 0.985 -1.294 2.308"}}, {"species": "Ru(PhEt)(dmbd)⁺", "spin": "doublet", "⟨S²⟩_in_ωB97M-V": 0.76, "starts_relaxed": {"by the learned potential": 34, "by DFT": 3}, "in_ωB97X-D3(BJ)": {"parts": [{"part": "Ru", "count": 1, "Hirshfeld_charge_e": 0.41, "Hirshfeld_spin": 0.69}, {"part": "PhEt", "count": 1, "distances_Å": {"Ru–C": [2.23, 2.239, 2.239, 2.267, 2.279, 2.285]}, "Hirshfeld_charge_e": 0.42, "Hirshfeld_spin": 0.11}, {"part": "dmbd", "count": 1, "distances_Å": {"Ru–C": [2.138, 2.138, 2.165, 2.17]}, "Hirshfeld_charge_e": 0.18, "Hirshfeld_spin": 0.2}], "angles_degrees": {"PhEt–Ru–dmbd": [161]}, "zero_point_energy_eV": 8.33, "atoms_Å": "Ru 0.000 0.000 0.000; C -2.356 -3.524 -2.103; C -2.079 -2.578 -0.929; C -1.037 -1.550 -1.289; C 0.355 -1.861 -1.176; C 1.345 -0.936 -1.584; C 0.965 0.364 -1.988; C -0.417 0.695 -2.087; C -1.402 -0.273 -1.784; H -3.117 -4.268 -1.825; H -2.725 -2.971 -2.981; H -1.446 -4.066 -2.403; H -3.005 -2.064 -0.629; H -1.730 -3.150 -0.055; H 0.652 -2.837 -0.786; H 2.403 -1.190 -1.485; H 1.725 1.111 -2.223; H -0.714 1.700 -2.392; H -2.460 -0.009 -1.855; C -0.321 -0.722 1.987; C -1.310 0.256 1.711; C -2.774 -0.099 1.762; C -0.874 1.551 1.231; C -1.871 2.579 0.758; C 0.519 1.771 1.078; H -0.659 -1.741 2.193; H 0.631 -0.460 2.462; H -2.908 -1.185 1.844; H -3.336 0.264 0.892; H -3.221 0.360 2.660; H -2.309 3.086 1.633; H -2.696 2.143 0.180; H -1.376 3.345 0.145; H 1.244 1.382 1.801; H 0.835 2.688 0.573"}}, {"species": "Ru(PhEt)(dmbd)⁻", "spin": "doublet", "⟨S²⟩_in_ωB97M-V": 0.76, "starts_relaxed": {"by the learned potential": 30, "by DFT": 3}, "in_ωB97X-D3(BJ)": {"parts": [{"part": "Ru", "count": 1, "Hirshfeld_charge_e": 0.35, "Hirshfeld_spin": 0.14}, {"part": "PhEt", "count": 1, "distances_Å": {"Ru–C": [2.149, 2.19, 2.201, 2.217, 2.295, 2.624]}, "Hirshfeld_charge_e": -0.67, "Hirshfeld_spin": 0.79}, {"part": "dmbd", "count": 1, "distances_Å": {"Ru–C": [2.09, 2.091, 2.143, 2.149]}, "Hirshfeld_charge_e": -0.68, "Hirshfeld_spin": 0.07}], "angles_degrees": {"PhEt–Ru–dmbd": [175]}, "zero_point_energy_eV": 8.152, "atoms_Å": "Ru 0.000 0.000 0.000; C 2.940 1.182 -3.354; C 2.251 1.324 -1.991; C 1.187 0.276 -1.770; C -0.168 0.501 -2.153; C -1.128 -0.597 -2.293; C -0.855 -1.661 -1.333; C 0.477 -1.935 -0.936; C 1.531 -1.003 -1.204; H 3.711 1.958 -3.506; H 3.423 0.196 -3.445; H 2.203 1.263 -4.169; H 3.001 1.260 -1.184; H 1.789 2.322 -1.911; H -0.424 1.493 -2.546; H -2.173 -0.333 -2.475; H -1.636 -2.378 -1.064; H 0.694 -2.817 -0.326; H 2.555 -1.210 -0.881; C -1.414 1.339 0.895; C -0.041 1.749 1.143; C 0.469 3.102 0.706; C 0.788 0.760 1.782; C 2.257 0.973 2.064; C 0.128 -0.493 2.088; H -2.001 2.013 0.255; H -2.009 0.900 1.708; H -0.080 3.432 -0.192; H 1.541 3.096 0.460; H 0.307 3.864 1.492; H 2.413 1.450 3.051; H 2.747 1.603 1.305; H 2.777 0.002 2.078; H -0.843 -0.495 2.602; H 0.787 -1.310 2.417"}}], "notes_on_the_results": {"doubts": ["The double hybrid lies 0.64 eV outside the other functionals' range for e⁻ + Ru(PhEt)(dmbd) → Ru(PhEt) + dmbd⁺ + 2 e⁻. Either side may be wrong, as where one determinant describes a species badly."]}, "run_times": ["ωB97X-D3(BJ) relaxations of a neutral species, with its vibrations, and its single points in four functionals and with spin–orbit coupling, and its ions at that structure, its Hartree–Fock orbitals and its dipole in small fields, in PySCF (35 atoms): 3,658 s on 16 vCPUs (AMD EPYC).", "search over the ions' shapes, conformers and spins, with the learned potential OrbMol-v2, 5 runs (16 to 35 atoms): 86 to 658 s each on 4 vCPUs (AMD EPYC).", "ωB97X-D3(BJ) relaxations of a cation, with its vibrations, and its single points in four functionals and with spin–orbit coupling, in PySCF (35 atoms): 6,990 s on 16 vCPUs (AMD EPYC).", "ωB97X-D3(BJ) relaxations of an anion, with its vibrations, and its single points in four functionals and with spin–orbit coupling, in PySCF (35 atoms): 8,934 s on 16 vCPUs (AMD EPYC).", "ωB97X-D3(BJ) relaxations of a neutral species, with its vibrations, and its single points in four functionals and with spin–orbit coupling, and its ions at that structure, its Hartree–Fock orbitals and its dipole in small fields, in PySCF, 4 runs (16 to 19 atoms): 294 to 2,633 s each on 8 vCPUs (AMD EPYC).", "ωB97X-D3(BJ) relaxations of a cation, with its vibrations, and its single points in four functionals and with spin–orbit coupling, in PySCF, 4 runs (16 to 19 atoms): 214 to 2,177 s each on 8 vCPUs (AMD EPYC, Intel Xeon).", "ωB97X-D3(BJ) relaxations of an anion, with its vibrations, and its single points in four functionals and with spin–orbit coupling, in PySCF, 2 runs (17 to 19 atoms): 1,732 to 3,130 s each on 8 vCPUs (AMD EPYC).", "ωB97X-D3(BJ) relaxations of an anion, in PySCF, 2 runs (16 to 18 atoms): 77 to 108 s each on 8 vCPUs (AMD EPYC)."]}